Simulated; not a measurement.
{"formula": "RbMnP2Se7", "space_group": "P1", "property": "band gap", "method": {"name": "HSE06, without phonons or spin–orbit coupling", "program": "dft", "known_error": "In our tests on 44 magnetic insulators of 3d metals, HSE06 missed the measured gap, mostly an edge of absorption, by 0.7 eV on average, and was usually too wide."}, "notes": ["The least direct gap is taken within one spin.", "HSE06's band edges were sought on its k-mesh, at points where the ground state's bands lie at or near their edges, and where its own levels pointed to a narrower gap. So a place that symmetry doesn't fix is usually taken from those bands, and is only rough.", "HSE06 can hold up moments and open a false gap in a compound that is really a metal, as many with one d electron or a mixed valence are.", "Coordinates of k are in the reciprocal axes of the conventional cell.", "The remaining notes are on the crystal's structure and ground state.", "r²SCAN+rVV10 can give a metal moments that are too large, or that the real one lacks, and can choose the wrong order."], "caution": "The crystal's structure or ground state is in some doubt; see the notes after the results.", "values": {"band_gap_eV": 0.14, "gap_type": "indirect", "valence_top_at": "zone-boundary point k = (0.5, 0, 0)", "conduction_bottom_at": "near k = (0.33, 0.5, −0.33)", "least_direct_gap_eV": 0.54, "least_direct_gap_at": "near k = (0.47, 0.37, −0.15)"}, "structure": {"cell": {"a": 6.409, "b": 6.849, "c": 6.876, "alpha": 96.76, "beta": 93.34, "gamma": 95.14}, "sites": [["Rb", "1a", 0, 0, 0], ["Mn", "1a", 0.6212, 0.3906, 0.6448], ["P", "1a", 0.5188, 0.5357, 0.1019], ["P", "1a", 0.6741, 0.9326, 0.5001], ["Se", "1a", 0.3219, 0.5229, 0.8231], ["Se", "1a", 0.3685, 0.3626, 0.3097], ["Se", "1a", 0.4507, 0.0523, 0.7], ["Se", "1a", 0.5049, 0.868, 0.191], ["Se", "1a", 0.8289, 0.4731, 0.0145], ["Se", "1a", 0.8557, 0.6916, 0.559], ["Se", "1a", 0.8999, 0.1935, 0.4986]], "relaxed_in": "r²SCAN+rVV10", "starting_structure": "a calculated one from the Open Quantum Materials Database"}, "ground_state": {"method": "r²SCAN+rVV10", "program": "dft", "energy_above_hull_meV_per_atom": 34, "band_gap_eV": 0.0, "magnetic_order": "ferromagnetic"}, "notes_on_the_results": {"notes": ["Both edges belong to the majority spin.", "The remaining notes are on the crystal's structure and ground state.", "The crystal's relaxation began in space group C2 with 11 atoms in the primitive cell, and didn't keep that symmetry.", "The ground state's bands, in r²SCAN+rVV10, touch or overlap only slightly, and that functional can close a real gap."]}, "run_times": {"this_property": ["HSE06 single point with band energies, 4 runs (11 atoms, 54 k-points, spin-polarised): from 60 s (bands at 15 k-points) to 3.4 min (bands at 14 k-points) on 16 vCPUs, summing to 8.1 min.", "PBEsol+U single point, 2 runs (11 atoms, 12 k-points, spin-polarised): 13 to 15 s each on 4 vCPUs (Intel Xeon).", "PBEsol+U search for the lowest filling of the orbitals (11 atoms, 12 k-points, spin-polarised, light settings): 30 s on 4 vCPUs (Intel Xeon).", "Together these used 2.2 vCPU-hours."]}}